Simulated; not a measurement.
{"formula": "HfFeGe", "space_group": "I4/mmm", "property": "optical response and colour of a metal", "method": {"name": "r²SCAN", "program": "dft", "known_error": "In our tests on 21 metals, its reflectance near 633 nm missed the measured one by 4 percentage points in the median, but by 19 to 28 in copper, TiN and AuAl₂, and in an earlier test by 38 in VN."}, "notes": ["The spectrum is that of independent particles, without local fields or spin–orbit coupling. The free electrons' damping isn't calculated, but taken as 0.1 eV. The transitions between bands are smeared by 0.1 eV, and their lifetimes, which would smooth peaks and dips, are left out.", "A reflectance is a flat surface's at normal incidence, and the colour is that of its mirror reflection in daylight. They and ε are means over polarisations. The film is free-standing and has that mean ε, and the sunlight is AM1.5G. The sphere is far smaller than the wavelength, and a value for a range is a mean over photon energy. The dip is the lowest clear local minimum from 390 to 750 nm, and its place is only rough.", "These are the figures of the magnetic order that is given, and can change much with that order. The plasma energy and colour can be far off if the moments are false.", "The lowest plasmon is taken as the first energy at which ε₁ rises through zero with an ε₂ under 2, or under 5 if that zero is sharp. The strongest peak of energy loss can lie far higher. Over 8 eV ε₁ often grazes zero, so the plasmon can be many eV wide, and another zero could have counted. Its energy hasn't been tested against measurement.", "The remaining notes are on the crystal's structure and ground state.", "r²SCAN puts the magnetic metals Cr, Fe and Co too low in energy beside many of their compounds, so one that has been made can seem unstable, most of all where that element is among its competing phases.", "r²SCAN can give a metal moments that are too large, or that the real one lacks, and can choose the wrong order."], "caution": "The crystal's structure or ground state is in some doubt; see the notes after the results.", "values": {"unscreened_plasma_energy_of_free_electrons_eV": 3.93, "least_unscreened_plasma_energy_over_polarisations_eV": 3.87, "polarisation_of_plasmon_and_onset": "none, as they are those of the mean ε", "lowest_plasmon_eV": 18.3, "interband_onset_eV": null, "reflectance_percent": {"450 nm": 41, "550 nm": 47, "633 nm": 50, "650 nm": 50}, "permittivity_at_633_nm": {"ε1": 1.7, "ε2": 17}, "dip_in_reflectance": {"wavelength_nm": 420, "reflectance_percent": 39}, "interband_ε2": {"0.5 eV": 41, "0.75 eV": 35, "1 eV": 28, "1.25 eV": 23, "1.5 eV": 21, "2 eV": 17, "3 eV": 11, "5 eV": 9.5}, "colour_CIELAB": {"L*": 74, "a*": 0, "b*": 6, "C*": 6}, "sunlight_absorbed_by_an_opaque_piece_percent": 47, "daylight_through_a_10_nm_film_percent": 29, "width_of_hyperbolic_range_eV": 0.0, "absorption_of_a_small_sphere_in_water_um2_per_um3": {"400 to 700 nm": 16, "700 to 1350 nm": 6.2}, "mean_interband_ε2_from_800_to_2500_nm": 29}, "structure": {"cell": {"a": 3.734, "c": 13.752}, "sites": [["Hf", "4e", 0, 0, 0.1716], ["Fe", "4c", 0, 0.5, 0], ["Ge", "4e", 0, 0, 0.3737]], "relaxed_in": "r²SCAN", "starting_structure": "a calculated one from the Alexandria database"}, "ground_state": {"method": "r²SCAN", "program": "dft", "energy_above_hull_meV_per_atom": 9, "magnetic_order": "ferromagnetic"}, "notes_on_the_results": {"notes": ["The free electrons' plasma energy is 3.93 eV (3.9 across c and 4.0 along c). The mean ε₁ first rises through zero at 1.23 eV, but with an ε₂ of 24 that is too damped to count as a plasmon. The lowest zero that is sharp, or has little loss, is the plasmon at 18.30 eV.", "The mean ε₂ of the transitions between bands is already over 1 at 0.3 eV, the lowest energy that is looked at, so no onset is given. A clear window, in which it stays under 1 just above the plasmon, is looked for only where the plasmon lies under 5 eV.", "The absorption of a small sphere of it in water has no strong, clear peak between 0.5 and 5 eV, but rises to 44 μm² per μm³ by 5 eV. The sphere's plasmon needs ε₁ near −3.5 and a small ε₂.", "From 6.78 eV to 7.13 eV, ε₁ is negative for one polarisation and positive for another, and that is the widest of several such stretches. But to count as hyperbolic it has to be larger in size than ε₂ in both, and no such range is 0.05 eV wide. Within that stretch it comes nearest at 6.88 eV, where ε is 0.73 + 9.6i across c and −0.75 + 8.9i along c.", "The remaining notes are on the crystal's structure and ground state.", "The crystal lies 9 meV per atom above another structure of this formula, one from our own calculations in space group Pnma."]}, "run_times": {"this_property": ["r²SCAN single point with independent-particle optics (6 atoms, 1,024 k-points, 512-point k-mesh for the optics, 110 bands, k·p interpolation between the k-points, spin-polarised): 3.0 min on 4 vCPUs (Intel Xeon)."]}}